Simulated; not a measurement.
{"formula": "Al", "space_group": "Fm-3m", "property": "sound speeds, the Debye temperature, and rough estimates of the thermal conductivity", "method": {"name": "Christoffel's equation for sound, starting from the crystal as relaxed in LAK", "program": "VASP 6.6.1", "run_in": "LAK", "by_quantity": ["Debye temperature, longitudinal speed of sound, transverse speed of sound: LAK, from the elastic constants"], "in_general": "The elastic constants, from strained cells in the ground state's own method, give the speeds and the Debye temperature. Cahill's model gives the conductivity of a glass, and Slack's formula a rough one for the crystal, with no scattering calculated and the anharmonicity guessed from Poisson's ratio. In our test on 51 measured crystals, with r²SCAN's elastic constants, Slack's was typically off by a factor of 2.6, either way. The ground state's own program gives the stresses. Our own scripts fit the elastic constants to them, and apply the published formulas."}, "values": {"longitudinal_sound_speed_of_a_polycrystal_in_km/s": 7.52, "shear_sound_speed_of_a_polycrystal_in_km/s": 4.08, "Debye_mean_of_the_sound_speeds_in_km/s": 4.55, "highest_sound_speed_in_any_direction_in_km/s": 7.63, "lowest_sound_speed_in_any_direction_in_km/s": 3.85, "acoustic_impedance_of_a_polycrystal_in_MRayl": 21.3, "Debye_temperature_from_the_elastic_constants_in_K": 540, "least_lattice_thermal_conductivity_at_300_K_by_Cahill's_model_in_W/(m_K)": 1.13, "lattice_thermal_conductivity_at_300_K_by_Slack's_formula_in_W/(m_K)": null}, "structure": {"cell": {"a": 3.982}, "sites": [["Al", "4a", 0, 0, 0]], "relaxed_in": "LAK", "starting_structure": "a measured one from the Crystallography Open Database"}, "notes_on_the_results": {"notes": ["Sound, from the elastic constants by VASP's LAK: in a polycrystal 7.52 km/s lengthwise and 4.08 in shear, from a bulk modulus of 97.2 GPa, a shear modulus of 47.3 GPa and a density of 2.84 g/cm³. Its acoustic impedance is 21.3 MRayl.", "The three waves' speeds in km/s are 7.35, 4.24 and 4.24 along a. Over all directions they range from 3.85 to 7.63.", "Debye temperature: 540 K, from a mean speed of 4.55 km/s, which is over the single crystal's directions and weights the slowest waves most.", "Cahill's model gives 1.13 W/(m K) at 300 K for the conductivity that its lattice would have as a glass, which is roughly the least that it could have.", "In LAK it is a metal, whose electrons carry and scatter heat, so Slack's estimate is left out."]}, "run_times": {"this_calculation": ["The learned potential PET-OMat, finite-difference Hessian to precondition DFT's relaxation, 2 runs (1 atom): 1 s each on 4 vCPUs (AMD EPYC).", "VASP, LAK relaxation in a fixed cell for the elastic constants, 2 runs (1 atom, 29×29×29 k-mesh, 1 step): 52 to 71 s each on 16 vCPUs (AMD EPYC).", "Together these used 33 vCPU-minutes."]}}